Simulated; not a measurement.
{"material": "amorphous SiO₂/largely crystalline HfO₂ with an oxide layer of 75% Be and 25% Ga", "family": "dipole layers between amorphous silica and largely crystalline hafnia", "design": {"dopant": "Ga", "codopant": "Be", "share": 75}, "added_cations_1e14_per_cm2": {"Be": 5.44, "Ga": 1.81}, "method": "Learned potentials made this structure. NEP89 quenched the two films, and PET-MAD relaxed them, and then, with every mass set to 25 u, melted the middle of the stack at 5000 K, held it at 3200 K for 4.5 ps, cooled it to 1400 K in 9 ps and then to 100 K, and relaxed it. r²SCAN at 500 eV (PAW, Γ point, dipole correction) then relaxed it for up to 12 steps, towards 0.12 eV/Å. Atoms tagged 0 stayed where the potentials put them, and those tagged 2 moved as one body. The undoped stacks' and crystalline oxides' values were calculated beforehand in the DFT code, with the same PAW files. A threshold shift is the vacuum step of a blank, which is the same stack with a layer of HfO₂, less this stack's.", "check_against_measurements": "This method missed its check: for six elements, differences between mean shifts were 0.32 V off, where 0.25 was allowed and predicting no change gives 0.44. That supports a large change's direction, and not its size. The other quantities are unchecked. No measured shift was compared for Be. No measured shift was compared for Ga.", "limits": "There is no silicon channel, gate metal or fixed charge, and the layer was put at the interface by hand. The potentials have no explicit long-range electrostatics. PET-MAD's energies favour large dipoles more than r²SCAN's do, so it probably exaggerates differences between layers. The slab's free faces can set its gap. The melt's height is fixed by an assumed volume for each oxide, which the added thickness mostly repeats.", "note": "This is one small glass. Its step scatters from glass to glass by 0.6 to 1.2 V, depending on the layer, so only the mean of many is a prediction. A state's shares are as the DFT code divides it among the atoms, and another division would give other shares.", "zero_of_the_shifts": "The blank only adds HfO₂ to HfO₂, which should shift nothing, yet its vacuum step lies 0.26 ± 0.05 V from that of the stack with no layer, for an unknown cause. So the zero of these shifts is unsure by about that much, and those from the blank were mostly more negative than the measured ones.", "threshold_shift_of_all_cells_V": {"mean": 0.144, "standard_error": 0.078, "cells": 127, "mean_from_the_stack_with_no_layer": 0.412}, "r2SCAN": {"vacuum_step_hafnia_less_silica_eV": -1.151, "slab_gap_eV": 4.547, "highest_filled_state_shares": {"Si": 0.02, "O": 0.95, "Hf": 0.02, "Be": 0.01, "Ga": 0.0}, "lowest_empty_state_shares": {"Si": 0.0, "O": 0.4, "Hf": 0.59, "Be": 0.0, "Ga": 0.01}, "threshold_shift_V": -0.377, "largest_force_left_eV_per_angstrom": 0.075, "dopants": {"Be": {"effective_coordination_number": 2.94, "oxygen_bond_angstrom": 1.539, "share_of_its_oxygens_on_Si": 0.69, "share_of_its_oxygens_on_Hf": 0.38}, "Ga": {"effective_coordination_number": 4.06, "oxygen_bond_angstrom": 1.893, "share_of_its_oxygens_on_Si": 0.33, "share_of_its_oxygens_on_Hf": 0.78}}, "Si_O_Si_bridges": 39, "oxygens_on_one_Si": 18, "O_O_bonds": 0}, "structure_from_the_learned_potentials": {"cell_angstrom": [10.5, 10.5, 28.0], "elements": "Si O O O O O O O O O Si O Si O O Si Si Si O O O O Si O O O O O Si O O Si O O O Si Si O O O O O O O O Si O Si O O Si Si Si O Si Si Si Si O O Si O O Si O O O Si O O Si O O O Hf Hf Hf O O Hf Hf O O O O Hf O O O Hf O O Hf O O O Hf O O Hf Hf Hf O Hf O O O O Hf O Hf O O O Hf Hf O O O O Hf O Hf O Hf O O O O Hf O O O O O O O Hf O O O O Hf Hf O Be O Be Ga Be O O Ga Be O Be Be O O O O", "tags": "10111111100010110000100100100100111111000100100010111111100011001100011121121111111122221112121212122121122122222111212221212212122211211121122211111111111111111", "positions_angstrom": [[9.47, 6.122, 10.765], [1.604, 3.578, 8.707], [8.706, 1.715, 9.888], [1.498, 3.153, 11.336], [6.325, 4.184, 16.988], [3.89, 7.977, 16.618], [8.697, 9.214, 12.386], [10.138, 7.624, 10.749], [4.932, 9.983, 15.449], [5.848, 6.997, 9.07], [1.526, 3.075, 7.174], [8.261, 9.441, 5.443], [7.67, 2.148, 11.074], [1.726, 1.472, 7.109], [6.924, 0.14, 16.84], [9.505, 9.111, 10.931], [8.939, 3.014, 6.089], [4.393, 4.19, 7.116], [9.164, 0.213, 7.566], [5.529, 4.785, 6.058], [6.306, 2.901, 10.555], [5.599, 0.946, 6.272], [9.341, 0.075, 5.948], [7.413, 4.196, 14.601], [7.541, 5.536, 7.627], [2.897, 3.779, 6.511], [5.879, 4.463, 12.575], [0.413, 10.182, 5.687], [8.28, 0.438, 8.887], [3.41, 5.62, 12.967], [4.138, 5.215, 8.349], [7.196, 8.347, 6.075], [1.856, 5.593, 10.61], [8.43, 9.586, 9.798], [2.712, 9.638, 10.342], [2.498, 2.367, 12.431], [2.975, 9.282, 8.787], [9.272, 5.612, 12.261], [1.435, 9.415, 7.927], [3.192, 10.084, 6.038], [8.231, 4.339, 5.386], [7.151, 0.894, 11.896], [5.116, 2.912, 7.812], [6.744, 0.899, 8.601], [8.13, 6.502, 9.933], [7.1, 5.345, 6.068], [7.702, 2.66, 7.113], [7.386, 6.855, 8.571], [3.327, 7.732, 8.469], [7.171, 6.848, 5.387], [1.141, 4.201, 10.125], [4.323, 6.642, 9.111], [1.649, 9.955, 11.575], [8.295, 3.222, 12.172], [3.72, 8.806, 15.157], [8.945, 4.429, 15.212], [6.341, 0.431, 15.332], [1.708, 10.411, 6.67], [7.702, 8.119, 7.605], [9.097, 1.572, 5.297], [5.114, 3.444, 11.486], [4.054, 4.348, 10.713], [4.488, 10.1, 8.267], [6.295, 1.896, 7.41], [10.136, 4.81, 9.991], [2.084, 0.819, 12.338], [5.653, 8.899, 6.093], [4.717, 10.113, 6.658], [10.487, 3.394, 6.6], [4.132, 2.342, 12.143], [3.26, 5.605, 11.371], [4.101, 6.837, 10.759], [4.752, 5.936, 22.702], [1.195, 9.524, 19.003], [0.215, 5.927, 16.943], [6.19, 9.439, 21.176], [2.925, 4.718, 14.871], [3.58, 4.381, 16.775], [4.9, 5.684, 15.132], [8.023, 0.645, 18.534], [2.443, 7.724, 18.598], [6.111, 1.991, 15.149], [8.936, 2.524, 18.956], [10.116, 8.966, 14.978], [2.31, 5.938, 22.651], [0.94, 2.438, 21.17], [10.002, 9.438, 22.702], [5.076, 0.689, 20.884], [1.223, 5.936, 18.991], [5.244, 9.408, 17.572], [9.013, 9.164, 18.171], [10.324, 7.688, 20.888], [5.149, 5.868, 17.226], [5.077, 7.687, 20.889], [7.345, 10.164, 14.284], [10.326, 4.189, 20.886], [0.278, 9.72, 17.012], [2.31, 2.438, 22.644], [3.748, 2.654, 18.937], [8.856, 4.186, 22.279], [6.193, 2.438, 21.181], [7.752, 4.139, 18.493], [10.002, 5.937, 22.702], [7.826, 7.581, 18.611], [8.955, 5.928, 18.297], [5.076, 4.186, 20.888], [2.352, 0.685, 20.689], [0.935, 4.008, 17.193], [0.941, 5.939, 21.176], [2.31, 9.441, 22.649], [3.604, 4.185, 22.277], [7.561, 2.44, 22.658], [7.604, 4.183, 20.695], [3.727, 9.302, 18.876], [2.505, 4.198, 18.545], [5.452, 6.525, 13.485], [7.604, 0.693, 20.695], [1.654, 0.642, 16.997], [7.603, 7.687, 20.694], [4.751, 9.437, 22.7], [3.604, 0.686, 22.274], [1.545, 5.89, 15.395], [6.19, 5.936, 21.178], [4.562, 0.818, 17.68], [3.605, 7.686, 22.278], [7.56, 9.441, 22.649], [6.589, 9.463, 19.1], [2.354, 4.189, 20.69], [6.448, 5.816, 19.016], [8.855, 7.687, 22.278], [10.004, 2.436, 22.699], [10.324, 0.687, 20.884], [6.402, 7.614, 17.179], [1.241, 2.378, 19.05], [4.751, 2.435, 22.703], [6.468, 2.306, 18.938], [0.968, 7.77, 17.191], [2.714, 0.762, 18.631], [7.561, 5.939, 22.651], [2.202, 9.28, 15.129], [8.906, 3.652, 16.675], [2.353, 7.687, 20.694], [0.941, 9.438, 21.174], [8.856, 0.687, 22.279], [9.586, 0.904, 17.188], [7.222, 3.916, 13.097], [4.304, 8.073, 13.859], [1.059, 8.95, 14.15], [8.544, 8.461, 14.17], [5.045, 2.092, 18.366], [7.172, 7.321, 13.895], [9.238, 5.98, 15.578], [10.365, 2.534, 17.696], [6.518, 3.379, 15.642], [2.358, 3.09, 13.866], [7.655, 10.349, 12.764], [9.49, 4.174, 12.725], [3.731, 6.09, 18.624], [9.934, 3.818, 14.128], [0.203, 10.192, 10.847], [1.402, 8.836, 12.683]]}, "structure_after_r2SCAN": {"cell_angstrom": [10.5, 10.5, 28.0], "elements": "Si O O O O O O O O O Si O Si O O Si Si Si O O O O Si O O O O O Si O O Si O O O Si Si O O O O O O O O Si O Si O O Si Si Si O Si Si Si Si O O Si O O Si O O O Si O O Si O O O Hf Hf Hf O O Hf Hf O O O O Hf O O O Hf O O Hf O O O Hf O O Hf Hf Hf O Hf O O O O Hf O Hf O O O Hf Hf O O O O Hf O Hf O Hf O O O O Hf O O O O O O O Hf O O O O Hf Hf O Be O Be Ga Be O O Ga Be O Be Be O O O O", "tags": "10111111100010110000100100100100111111000100100010111111100011001100011121121111111122221112121212122121122122222111212221212212122211211121122211111111111111111", "positions_angstrom": [[9.535, 6.094, 10.678], [1.604, 3.578, 8.707], [8.774, 1.694, 9.846], [1.474, 2.942, 11.276], [6.482, 3.684, 16.958], [3.982, 7.609, 16.558], [8.782, 8.99, 12.271], [10.213, 7.573, 10.461], [5.058, 9.582, 15.41], [5.848, 6.997, 9.07], [1.526, 3.075, 7.174], [8.261, 9.441, 5.443], [7.802, 2.118, 11.078], [1.726, 1.472, 7.109], [7.109, -0.331, 16.766], [9.552, 9.019, 10.802], [8.939, 3.014, 6.089], [4.393, 4.19, 7.116], [9.164, 0.213, 7.566], [5.529, 4.785, 6.058], [6.343, 2.67, 10.561], [5.599, 0.946, 6.272], [9.341, 0.075, 5.948], [7.497, 3.814, 14.577], [7.541, 5.536, 7.627], [2.897, 3.779, 6.511], [5.866, 4.133, 12.619], [0.413, 10.182, 5.687], [8.28, 0.438, 8.887], [3.506, 5.384, 12.949], [4.138, 5.215, 8.349], [7.196, 8.347, 6.075], [1.854, 5.418, 10.72], [8.412, 9.574, 9.776], [2.752, 9.586, 10.319], [2.48, 2.153, 12.355], [2.987, 9.267, 8.762], [9.496, 5.708, 12.228], [1.435, 9.415, 7.927], [3.192, 10.084, 6.038], [8.231, 4.339, 5.386], [7.499, 0.914, 12.066], [5.116, 2.912, 7.812], [6.744, 0.899, 8.601], [8.121, 6.446, 9.939], [7.1, 5.345, 6.068], [7.702, 2.66, 7.113], [7.386, 6.855, 8.571], [3.34, 7.721, 8.442], [7.171, 6.848, 5.387], [1.12, 4.081, 10.15], [4.322, 6.632, 9.102], [1.658, 9.797, 11.533], [8.361, 3.352, 12.014], [3.82, 8.439, 15.111], [9.036, 4.074, 15.165], [6.473, 0.004, 15.291], [1.708, 10.411, 6.67], [7.702, 8.119, 7.605], [9.097, 1.572, 5.297], [5.116, 3.212, 11.439], [4.136, 4.215, 10.677], [4.488, 10.1, 8.267], [6.295, 1.896, 7.41], [10.131, 4.723, 9.959], [2.035, 0.62, 12.381], [5.653, 8.899, 6.093], [4.717, 10.113, 6.658], [10.487, 3.394, 6.6], [4.087, 2.089, 11.964], [3.314, 5.442, 11.359], [4.066, 6.721, 10.734], [4.99, 5.433, 22.624], [1.418, 9.05, 18.917], [0.356, 5.454, 16.929], [6.429, 8.936, 21.097], [3.068, 4.407, 14.822], [3.747, 3.949, 16.683], [5.048, 5.373, 15.116], [8.236, 0.142, 18.449], [2.639, 7.257, 18.517], [6.236, 1.561, 15.116], [9.148, 2.035, 18.864], [10.232, 8.564, 14.848], [2.548, 5.435, 22.573], [1.179, 1.935, 21.092], [10.241, 8.935, 22.624], [5.314, 0.186, 20.806], [1.432, 5.447, 18.913], [5.427, 8.924, 17.517], [9.214, 8.67, 18.06], [10.563, 7.185, 20.809], [5.352, 5.373, 17.19], [5.315, 7.184, 20.81], [7.462, 9.784, 14.206], [10.564, 3.686, 20.808], [0.49, 9.236, 16.876], [2.548, 1.936, 22.565], [3.959, 2.198, 18.831], [9.095, 3.684, 22.201], [6.432, 1.935, 21.102], [7.957, 3.643, 18.426], [10.241, 5.435, 22.624], [8.017, 7.102, 18.531], [9.151, 5.427, 18.303], [5.314, 3.684, 20.81], [2.59, 0.183, 20.61], [1.103, 3.53, 17.128], [1.18, 5.436, 21.098], [2.549, 8.939, 22.57], [3.842, 3.683, 22.198], [7.8, 1.938, 22.58], [7.842, 3.681, 20.617], [3.953, 8.804, 18.855], [2.704, 3.715, 18.457], [5.555, 6.206, 13.462], [7.842, 0.19, 20.617], [1.888, 0.141, 16.916], [7.841, 7.185, 20.616], [4.99, 8.934, 22.621], [3.842, 0.183, 22.196], [1.648, 5.494, 15.356], [6.429, 5.434, 21.1], [4.776, 0.326, 17.652], [3.844, 7.183, 22.199], [7.799, 8.938, 22.57], [6.815, 8.962, 19.019], [2.592, 3.687, 20.611], [6.656, 5.329, 18.951], [9.094, 7.184, 22.2], [10.243, 1.934, 22.621], [10.563, 0.184, 20.806], [6.558, 7.128, 17.12], [1.45, 1.879, 18.966], [4.99, 1.932, 22.624], [6.679, 1.802, 18.87], [1.106, 7.291, 17.157], [2.922, 0.269, 18.56], [7.8, 5.436, 22.572], [2.278, 8.848, 15.042], [9.063, 3.193, 16.565], [2.592, 7.185, 20.615], [1.179, 8.935, 21.096], [9.095, 0.184, 22.2], [9.804, 0.421, 17.1], [7.26, 3.672, 13.076], [4.412, 7.752, 13.796], [1.142, 8.586, 14.032], [8.677, 8.096, 13.986], [5.257, 1.615, 18.3], [7.304, 6.948, 13.791], [9.303, 5.599, 15.64], [10.574, 2.043, 17.612], [6.651, 2.932, 15.597], [2.422, 2.853, 13.798], [7.852, 10.176, 12.755], [9.561, 4.238, 12.652], [3.928, 5.623, 18.557], [10.006, 3.663, 13.978], [0.236, 10.107, 10.789], [1.434, 8.598, 12.553]]}, "run_times": ["melt and quench of 2 cells with the learned potential PET-MAD, 64 runs (161 atoms): 1,880 to 5,848 s each on 4 vCPUs (AMD EPYC, Intel Xeon).", "r²SCAN relaxation, 127 runs (161 atoms): 128 to 845 s each on 16 vCPUs (AMD EPYC, Intel Xeon).", "HSE06 single point, 4 runs (161 atoms): 317 to 617 s each on 16 vCPUs (AMD EPYC)."]}